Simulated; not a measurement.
{"formula": "K6V3Cl14", "space_group": "P3", "property": "electric field gradients and quadrupole couplings", "method": {"name": "r²SCAN+U+rVV10 (U = 1 eV on V)", "program": "dft", "known_error": "In our tests on 74 crystals, none a known magnet or with a U, 83 quadrupole couplings lay typically 10% from the measured ones, but small ones can be far off, and in four salts with nearly degenerate d orbitals Fe's Mössbauer splittings were mostly 1.6 to 3 times too large."}, "notes": ["The gradients are for atoms at rest. Vzz is the tensor's principal value of largest size. A coupling is the size of eQVzz/h, for the isotope's tabulated quadrupole moment Q (Stone, IAEA, INDC(NDS)-0833, 2021). A site's number counts its element's sites in the structure's order.", "The gradients are those of the magnetic state, whose order, uneven filling of the orbitals or slight distortion can give a site a gradient or an asymmetry that the structure's symmetry forbids. Where it makes a site's atoms differ, the largest is given. An NQR line leaves out the hyperfine field of that order, which would split it.", "The remaining notes are on the crystal's structure and ground state.", "In our tests on five chlorides and bromides, the gap in r²SCAN with a U was up to 1.5 eV too narrow.", "r²SCAN+U+rVV10 can choose the wrong magnetic order, or give one to a crystal that really has none."], "caution": "The crystal's structure or ground state is in some doubt; see the notes after the results.", "structure": {"cell": {"a": 11.043, "c": 6.01}, "sites": [["K", "3d", 0.0159, 0.4589, 0], ["K", "3d", 0.3172, 0.2107, 0.4621], ["V", "1a", 0, 0, 0.0393], ["V", "1b", "1/3", "2/3", 0.5654], ["V", "1c", "2/3", "1/3", 0.7215], ["Cl", "1a", 0, 0, 0.6676], ["Cl", "1b", "1/3", "2/3", 0.1914], ["Cl", "3d", 0.0814, 0.217, 0.1713], ["Cl", "3d", 0.1991, 0.7512, 0.689], ["Cl", "3d", 0.4419, 0.2532, 0.9464], ["Cl", "3d", 0.5208, 0.1093, 0.4965]], "relaxed_in": "r²SCAN+U+rVV10 (U = 1 eV on V)", "starting_structure": "a calculated one from the Alexandria database"}, "values": {"sites": {"K1": {"Vzz_1e21_V_per_m2": -0.98, "asymmetry": 0.43, "isotope": "39K", "quadrupole_coupling_size_MHz": 1.42, "highest_NQR_line_MHz": 0.733}, "K2": {"Vzz_1e21_V_per_m2": -1.24, "asymmetry": 0.42, "isotope": "39K", "quadrupole_coupling_size_MHz": 1.8, "highest_NQR_line_MHz": 0.928}, "V1": {"Vzz_1e21_V_per_m2": -0.087, "asymmetry": 0.0, "isotope": "51V", "quadrupole_coupling_size_MHz": 0.11, "highest_NQR_line_MHz": 0.024}, "V2": {"Vzz_1e21_V_per_m2": -0.23, "asymmetry": 0.0, "isotope": "51V", "quadrupole_coupling_size_MHz": 0.284, "highest_NQR_line_MHz": 0.061}, "V3": {"Vzz_1e21_V_per_m2": 0.26, "asymmetry": 0.0, "isotope": "51V", "quadrupole_coupling_size_MHz": 0.323, "highest_NQR_line_MHz": 0.069}, "Cl1": {"Vzz_1e21_V_per_m2": 8.22, "asymmetry": 0.0, "Vzz_axis": "along c (towards a neighbouring V)", "isotope": "35Cl", "quadrupole_coupling_size_MHz": 16.2, "highest_NQR_line_MHz": 8.12}, "Cl2": {"Vzz_1e21_V_per_m2": 8.12, "asymmetry": 0.0, "Vzz_axis": "along c (towards a neighbouring V)", "isotope": "35Cl", "quadrupole_coupling_size_MHz": 16.0, "highest_NQR_line_MHz": 8.02}, "Cl3": {"Vzz_1e21_V_per_m2": 9.11, "asymmetry": 0.02, "Vzz_axis": "towards a neighbouring V", "isotope": "35Cl", "quadrupole_coupling_size_MHz": 18.0, "highest_NQR_line_MHz": 9.0}, "Cl4": {"Vzz_1e21_V_per_m2": 8.88, "asymmetry": 0.07, "Vzz_axis": "towards a neighbouring V", "isotope": "35Cl", "quadrupole_coupling_size_MHz": 17.5, "highest_NQR_line_MHz": 8.78}, "Cl5": {"Vzz_1e21_V_per_m2": 6.39, "asymmetry": 0.08, "Vzz_axis": "towards a neighbouring V", "isotope": "35Cl", "quadrupole_coupling_size_MHz": 12.6, "highest_NQR_line_MHz": 6.32}, "Cl6": {"Vzz_1e21_V_per_m2": 6.73, "asymmetry": 0.16, "Vzz_axis": "towards a neighbouring V", "isotope": "35Cl", "quadrupole_coupling_size_MHz": 13.3, "highest_NQR_line_MHz": 6.67}}}, "ground_state": {"method": "r²SCAN+U+rVV10", "program": "dft", "energy_above_hull_meV_per_atom": 73, "magnetic_order": "ferromagnetic", "kind_of_order_is_decided_in_this_method": false}, "notes_on_the_results": {"notes": ["By Löwdin's projections, Cl1's p orbital along the axis of Vzz holds 1.72 electrons, and the two across it 1.91 each on average; Cl3's p orbital along the axis of Vzz holds 1.72 electrons, and the two across it 1.91 each on average; Cl4's p orbital along the axis of Vzz holds 1.71 electrons, and the two across it 1.90 each on average. These counts move charge from anions to cations, so they compare only between sites with like neighbours, and to about 0.03 electron. In our tests an imbalance of under 0.2 electron followed the gradient poorly.", "The remaining notes are on the crystal's structure and ground state.", "The magnetic order is undecided, since the lowest states are too close to rank with confidence.", "The electrons with a U may settle in several states, and this is the lowest that a search found in this cell."]}, "run_times": {"this_property": ["r²SCAN+U+rVV10 single point with electric field gradients (23 atoms, 72 k-points, spin-polarised): 75 s on 16 vCPUs (Intel Xeon).", "r²SCAN+U+rVV10 single point (23 atoms, 72 k-points, spin-polarised): 1.9 min on 16 vCPUs (Intel Xeon).", "Together these used 50 vCPU-minutes."]}}